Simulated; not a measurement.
{"formula": "La2Pd15Au2", "space_group": "R-3m", "property": "optical response and colour of a metal", "method": {"name": "r²SCAN", "program": "dft", "known_error": "In our tests on 21 metals, its reflectance near 633 nm missed the measured one by 4 percentage points in the median, but by 19 to 28 in copper, TiN and AuAl₂, and in an earlier test by 38 in VN."}, "notes": ["The spectrum is that of independent particles, without local fields or spin–orbit coupling. The free electrons' damping isn't calculated, but taken as 0.1 eV. The transitions between bands are smeared by 0.1 eV, and their lifetimes, which would smooth peaks and dips, are left out.", "A reflectance is a flat surface's at normal incidence, and the colour is that of its mirror reflection in daylight. They and ε are means over polarisations. The film is free-standing and has that mean ε, and the sunlight is AM1.5G. The sphere is far smaller than the wavelength, and a value for a range is a mean over photon energy.", "r²SCAN misplaces the f levels of La, so the transitions from or to them are unreliable.", "The lowest plasmon is taken as the first energy at which ε₁ rises through zero with an ε₂ under 2, or under 5 if that zero is sharp. The strongest peak of energy loss can lie far higher. Over 8 eV ε₁ often grazes zero, so the plasmon can be many eV wide, and another zero could have counted. Its energy hasn't been tested against measurement."], "values": {"unscreened_plasma_energy_of_free_electrons_eV": 2.94, "least_unscreened_plasma_energy_over_polarisations_eV": 2.73, "polarisation_of_plasmon_and_onset": "none, as they are those of the mean ε", "lowest_plasmon_eV": 8.5, "interband_onset_eV": null, "reflectance_percent": {"450 nm": 55, "550 nm": 56, "633 nm": 56, "650 nm": 56}, "permittivity_at_633_nm": {"ε1": -2.7, "ε2": 19}, "interband_ε2": {"0.5 eV": 86, "0.75 eV": 52, "1 eV": 40, "1.25 eV": 28, "1.5 eV": 23, "2 eV": 19, "3 eV": 14, "5 eV": 5.9}, "plasmonic_quality_−ε1/ε2_at_633_nm": 0.14, "colour_CIELAB": {"L*": 79, "a*": 0, "b*": 1, "C*": 1}, "sunlight_absorbed_by_an_opaque_piece_percent": 38, "daylight_through_a_10_nm_film_percent": 24, "width_of_hyperbolic_range_eV": 0.0, "absorption_of_a_small_sphere_in_water_um2_per_um3": {"400 to 700 nm": 16, "700 to 1350 nm": 5.4}, "mean_interband_ε2_from_800_to_2500_nm": 42}, "structure": {"cell": {"a": 9.161, "c": 13.608}, "sites": [["La", "6c", 0, 0, 0.3397], ["Pd", "9d", 0.5, 0, 0.5], ["Pd", "18f", 0.3038, 0, 0], ["Pd", "18h", 0.1642, 0.8358, 0.4876], ["Au", "6c", 0, 0, 0.101]], "relaxed_in": "r²SCAN", "starting_structure": "a calculated one from the Alexandria database"}, "ground_state": {"method": "r²SCAN", "program": "dft", "energy_above_hull_meV_per_atom": 24, "magnetic_order": "none"}, "notes_on_the_results": {"notes": ["The free electrons' plasma energy is 2.94 eV (3.0 across c and 2.7 along c). With the transitions between bands, the lowest plasmon lies at 8.50 eV, where the mean ε₁ rises through zero and ε₂, with the free electrons' part, is 1.4.", "The mean ε₂ of the transitions between bands is already over 1 at 0.3 eV, the lowest energy that is looked at, so no onset is given. A clear window, in which it stays under 1 just above the plasmon, is looked for only where the plasmon lies under 5 eV.", "At 633 nm, by axis, ε is −0.22 + 18i across c and −7.7 + 22i along c. Depending on the polarisation, it reflects 53% across c and 63% along c, a contrast of 10 points.", "The absorption of a small sphere of it in water has no strong, clear peak between 0.5 and 5 eV, but rises to 89 μm² per μm³ by 5 eV. The sphere's plasmon needs ε₁ near −3.5 and a small ε₂.", "From 1.99 eV to 2.16 eV, ε₁ is negative for one polarisation and positive for another. But to count as hyperbolic it has to be larger in size than ε₂ in both, and no such range is 0.05 eV wide. Within that stretch it comes nearest at 2.08 eV, where ε is 0.41 + 19i across c and −7.7 + 19i along c."]}, "run_times": {"this_property": ["r²SCAN single point with independent-particle optics (19 atoms, 200 k-points, 363 bands, k·p interpolation between the k-points): 6.5 min on 4 vCPUs (AMD EPYC)."]}}